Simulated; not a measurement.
{"formula": "Ca2MgAu2", "space_group": "P4/mbm", "property": "Bader charges", "method": {"name": "r²SCAN, with Bader's analysis of the density", "program": "our DFT code", "known_error": "In our tests on over 100 crystals, our DFT code's and VASP's mean charges of an element differed by 0.01 e in the median, and by about 0.3 e at most, in perchlorates, where our DFT code's match a calculation with all the electrons."}, "notes": ["A Bader charge is not an oxidation state: in a salt it's usually smaller, and in an alloy it also counts how the atoms share the space.", "Our own script averages the atoms' charges, and gives any maximum of the density on a bond between two like atoms of a non-metal or metalloid to those atoms.", "Electrons between the atoms, as in an electride, count as an atom's unless the density has a maximum there.", "The values leave out spin–orbit coupling."], "values": {"mean_charges_e": {"Ca": 1.38, "Mg": 0.97, "Au": -1.87}, "mean_basin_volumes_Å3": {"Ca": 14.4, "Mg": 15.8, "Au": 38.9}}, "structure": {"cell": {"a": 7.673, "c": 4.159}, "sites": [["Ca", "4g", 0.1673, 0.6673, 0], ["Mg", "2b", 0, 0, 0.5], ["Au", "4h", 0.365, 0.865, 0.5]], "relaxed_in": "r²SCAN", "starting_structure": "a calculated one from the Alexandria database"}, "ground_state": {"method": "r²SCAN", "program": "our DFT code", "energy_above_hull_meV_per_atom": 39, "magnetic_order": "none"}, "run_times": {"this_property": ["Our DFT code, r²SCAN single point with Bader charges (10 atoms, 350 k-points): 27 s on 4 vCPUs (Intel Xeon)."]}}